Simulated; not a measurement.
{"formula": "CaInAlF6", "space_group": "P312", "property": "Seebeck coefficient against doping and temperature", "of": {"carriers": "electrons"}, "method": {"name": "Boltzmann equation at a constant relaxation time, on r²SCAN's bands with spin–orbit coupling", "program": "The DFT code and BoltzTraP2 26.3.1", "known_error": "In our only tests with gaps over 1 eV in r²SCAN, on three oxides and TiCoSb, whose gaps reach 2.2 eV, it fell short of all 14 measured coefficients, typically by a third."}, "notes": ["BoltzTraP2 interpolated the bands from 119 k-points that symmetry leaves distinct, and misses further points near the edges by about 1 meV.", "Each mass is that of one parabolic band with as many electrons and the same conductivity or Seebeck coefficient.", "The values without an axis are for grains of all orientations side by side.", "While one sign of carrier conducts, the coefficient depends on how the relaxation time changes with energy, and not on its length. The second set of values has scattering in proportion to the density of states, which in doped crystals missed measurements by more, nearly always falling short, and sometimes had the wrong sign.", "The highest power factor is sought among the dopings of 10¹⁷ to 10²¹ per cm³ that give the coefficient the carriers' own sign, and leave the Fermi level within 0.5 eV of the gap.", "Doping only moves the Fermi level in the static crystal's bands, which is crude at 10²¹ per cm³. Phonon drag and polarons are left out, and whether the crystal can be so doped or so heated isn't calculated.", "The remaining notes are on the crystal's structure and ground state.", "The gap of a halide in r²SCAN is typically 25 to 35% too narrow, by our tests."], "values": {"net_doping_per_cm3": [1e+18, 1e+19, 1e+20, 1e+21], "seebeck_coefficient_microvolt_per_K": {"300 K": [-589, -391, -202, -61], "600 K": [-678, -480, -284, -110], "900 K": [-726, -528, -331, -145]}, "seebeck_coefficient_with_scattering_by_density_of_states_microvolt_per_K": {"300 K": [-534, -338, -153, -24], "600 K": [-622, -424, -230, -68], "900 K": [-675, -476, -280, -104]}, "seebeck_coefficient_by_axis_microvolt_per_K": {"a": {"300 K": [-588, -391, -201, -58], "600 K": [-675, -477, -281, -106], "900 K": [-723, -525, -328, -143]}, "c": {"300 K": [-591, -394, -205, -69], "600 K": [-685, -487, -292, -119], "900 K": [-733, -534, -337, -149]}}, "conductivity_over_relaxation_time_1e18_per_ohm_m_s": {"300 K": [0.027, 0.27, 2.7, 22], "600 K": [0.024, 0.24, 2.4, 20], "900 K": [0.021, 0.21, 2.0, 18]}, "conductivity_over_relaxation_time_by_axis_1e18_per_ohm_m_s": {"a": {"300 K": [0.03, 0.3, 2.9, 24], "600 K": [0.026, 0.26, 2.5, 21], "900 K": [0.022, 0.22, 2.2, 19]}, "c": {"300 K": [0.022, 0.22, 2.2, 19], "600 K": [0.02, 0.2, 2.0, 18], "900 K": [0.018, 0.18, 1.8, 16]}}, "fermi_level_above_the_conduction_band_bottom_eV": {"300 K": [-0.11, -0.05, 0.02, 0.15], "600 K": [-0.28, -0.17, -0.04, 0.13], "900 K": [-0.48, -0.3, -0.12, 0.1]}, "conductivity_mass_in_electron_masses": {"300 K": [1.0, 1.0, 1.0, 1.3], "600 K": [1.2, 1.2, 1.2, 1.4], "900 K": [1.4, 1.4, 1.4, 1.6]}, "seebeck_mass_in_electron_masses": {"300 K": [2.1, 2.1, 2.1, 2.1], "600 K": [2.1, 2.1, 2.1, 2.0], "900 K": [2.0, 2.0, 2.0, 1.9]}, "highest_power_factor_over_relaxation_time_1e10_W_per_m_K2_s": {"300 K": 12, "600 K": 27, "900 K": 38}, "doping_at_that_power_factor_per_cm3": {"300 K": 2e+20, "600 K": 5e+20, "900 K": 7e+20}, "seebeck_coefficient_at_that_power_factor_microvolt_per_K": {"300 K": -138, "600 K": -160, "900 K": -171}, "gap_of_these_bands_eV": 4.36}, "structure": {"cell": {"a": 5.573, "c": 5.645}, "sites": [["Ca", "1a", 0, 0, 0], ["In", "1d", "1/3", "2/3", 0.5], ["Al", "1e", "2/3", "1/3", 0], ["F", "6l", 0.3904, 0.0725, 0.8172]], "relaxed_in": "r²SCAN", "starting_structure": "a calculated one from the Alexandria database"}, "ground_state": {"method": "r²SCAN", "program": "dft", "energy_above_hull_meV_per_atom": 85, "magnetic_order": "none"}, "notes_on_the_results": {"notes": ["The bands have a gap of 4.36 eV, against a gap of 4.39 eV without spin–orbit coupling.", "Within 0.3 eV of their bottom, the conduction bands have minima at M (3 valleys). Valleys with a barrier of under 15 meV between them count as one."]}, "run_times": {"this_property": ["r²SCAN+SOC single point with band energies, 2 runs (9 atoms, 4×4×4 k-mesh): 11 s (bands at 111 k-points) and 16 s (bands at 44 k-points) on 16 vCPUs.", "BoltzTraP2, band interpolation and Boltzmann transport (9 atoms, 6 bands, 119 irreducible k-points): 7 s on 4 vCPUs (AMD EPYC).", "BoltzTraP2, band interpolation and search for valleys (9 atoms, 6 bands, 119 irreducible k-points): 3 s on 4 vCPUs (AMD EPYC).", "Together these used 7.9 vCPU-minutes."]}}